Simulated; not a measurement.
{"formula": "BaGa3Al4", "space_group": "P4/mmm", "property": "electric field gradients and quadrupole couplings", "method": {"name": "r²SCAN", "program": "dft", "known_error": "In our tests on 74 crystals, 83 quadrupole couplings of various elements lay typically 10% from the measured ones, and within 25% four times in five, though small ones can be far off."}, "notes": ["The gradients are for atoms at rest. Vzz is the tensor's principal value of largest size. A coupling is the size of eQVzz/h, for the isotope's tabulated quadrupole moment Q (Stone, IAEA, INDC(NDS)-0833, 2021). A site's number counts its element's sites in the structure's order."], "caution": "Some of these results are doubtful; see the notes after them.", "structure": {"cell": {"a": 4.577, "c": 8.021}, "sites": [["Ba", "1a", 0, 0, 0], ["Ga", "1b", 0, 0, 0.5], ["Ga", "2h", 0.5, 0.5, 0.1624], ["Al", "4i", 0, 0.5, 0.3301]], "relaxed_in": "r²SCAN", "starting_structure": "a calculated one from the Alexandria database"}, "values": {"sites": {"Ba": {"Vzz_1e21_V_per_m2": 3.12, "asymmetry": 0.0, "isotope": "137Ba", "quadrupole_coupling_size_MHz": 17.8, "highest_NQR_line_MHz": 8.89}, "Ga1": {"Vzz_1e21_V_per_m2": -2.14, "asymmetry": 0.0, "isotope": "69Ga", "quadrupole_coupling_size_MHz": 8.85, "highest_NQR_line_MHz": 4.42}, "Ga2": {"Vzz_1e21_V_per_m2": 0.95, "asymmetry": 0.0, "isotope": "69Ga", "quadrupole_coupling_size_MHz": 3.92, "highest_NQR_line_MHz": 1.96}, "Al": {"Vzz_1e21_V_per_m2": -1.74, "asymmetry": 0.29, "Vzz_axis": "along c (towards a neighbouring Al)", "isotope": "27Al", "quadrupole_coupling_size_MHz": 6.16, "highest_NQR_line_MHz": 1.82}}}, "ground_state": {"method": "r²SCAN", "program": "dft", "energy_above_hull_meV_per_atom": 32, "magnetic_order": "none"}, "notes_on_the_results": {"notes": ["By Löwdin's projections, Al's p orbital along the axis of Vzz holds 0.68 electrons, and the two across it 0.60 each on average. These counts move charge from anions to cations, so they compare only between sites with like neighbours, and to about 0.03 electron. In our tests an imbalance of under 0.2 electron followed the gradient poorly.", "At Ba, Ga1 and Ga2, a coarser mesh of k-points may change the gradient by up to a quarter, or by 0.04 × 10²¹ V/m² where it is small."]}, "run_times": {"this_property": ["r²SCAN single point with electric field gradients (8 atoms, 2,268 k-points): 10 s on 16 vCPUs (AMD EPYC).", "r²SCAN single point with electric field gradients (8 atoms, 1,152 k-points): 17 s on 4 vCPUs (AMD EPYC).", "r²SCAN single point (8 atoms, 512 k-points): 13 s on 4 vCPUs (AMD EPYC).", "Together these used 4.7 vCPU-minutes."]}}